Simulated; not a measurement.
{"step": "HCN* → CN* + H*", "face": "Ru(0001)", "about": "Part of a network of reactions for the thermal atomic layer deposition of Ru on itself. The slab was cut from the crystal at rev-vdW-DF2's lattice (a = 2.711, c = 4.276 Å), and is 6.4 Å thick, with its lowest 50% of atoms held. In rev-vdW-DF2's tests of this slab with Cl, CO and an adatom, a finer k-mesh than the energies' moved an energy of adsorption by up to 0.01 eV (0.5%), a wider cell (where the site was the same) by 0.01 eV (0.6%), and more held layers by 0.07 eV (3.3%), where the percentages are of those energies' mean size.", "method": "Plane-wave PAW DFT in our DFT code. rev-vdW-DF2 made the structures and vibrations, from starts that learned potentials proposed, and r²SCAN+rVV10, optB88-vdW and RPBE are single points on those structures. optB88-vdW is close kin to rev-vdW-DF2, so their agreement shows little, and RPBE has no dispersion, so it binds large fragments too weakly. A star marks what is adsorbed. Each fragment is alone in its cell on a clean face, where a film that grows is crowded and rough. Energies are electronic, with no zero-point energy unless they say so. The slab is Ru64, with its lowest 32 atoms held, in a cell of 1.02 nm² by 22.5 Å, with a dipole correction. Its k-mesh is 2×2 shifted for structures and 3×3 shifted for energies, which are extrapolated from a Gaussian smearing of 0.2 eV. Each energy had a search for lower electronic states. rev-vdW-DF2's also tested for a magnet, and the other methods have spin only where it found one. Wavenumbers are with the slab held still, so by the reduced mass the stretch of a bond to one of its atoms is too low, by up to about half where that atom is much the lighter. Reactants and products are each at their lowest found, and apart, from runs that aren't among those timed here. Free molecules and solids were relaxed in rev-vdW-DF2 too, in cells and meshes of their own, and each method has one cutoff for them and the slab. Atoms count as bonded within 1.22 times the sum of their covalent radii plus 0.1 Å, and hollows of different stacking aren't told apart.", "search": "The learned potential PET-MAD began 18 scans and 40 guesses with the bonds half made, and refined the lowest, which it also tried at 24 other places. Another learned potential climbed from 32 copies of the lowest tops. DFT tried 2 of the lowest paths, and a lower one may exist. Moves between sites and conformers are taken to be faster than the step. One calculator jumped between all these structures, which is the likely cause of any warning on its trajectory's energy.", "known_errors": ["Against 15 barriers of small molecules on Ru, Rh, Ir and NiAl, derived from measurements (three are those of functionals that match molecular beams, one of them RPBE), the mean absolute error was 0.41 eV (46% of the mean size) in rev-vdW-DF2, 0.50 (55%) in r²SCAN+rVV10, 0.35 (39%) in optB88-vdW and 0.16 (18%) in RPBE. On average rev-vdW-DF2 put the 7 from the gas 0.56 eV (77%) too low, the 5 splittings on the surface 0.29 eV (31%) too low and the 3 recombinations 0.28 eV (22%) too high. In rev-vdW-DF2, 29 differences between them of over 0.2 eV (0.87 on average) were 58% off, and 86% had the right sign. So rev-vdW-DF2 missed our pass mark (0.2 eV and 25%, with differences under 50% off and 85% right in sign). RPBE met it. Trends between faces are barely tested. No measured case had a halogen, a precursor or a large ligand, or was on Mo or a silicide.", "A random 162 steps were searched again on PET-MAD alone, about three times as hard and from another seed. In rev-vdW-DF2 its top was over 0.1 eV lower (about 14% of a typical barrier) in 24, and that much higher in 11. Only 10 of the lower ones were converged saddles that lead to the products, and those were at most 0.5 eV lower.", "As a test of the program alone, VASP made r²SCAN+rVV10 single points on the same structures for 1099 steps of smaller fragments without spin. Its barriers differed from our DFT code's by a mean 0.004 eV (0.6% of their mean size), and by at most 0.03."], "outcome": "The top is a saddle that was converged on DFT's forces, with a negative curvature along its mode. DFT relaxations from its two sides gave the structures before and after it. Those could stop at 0.05 eV/Å, so either may be a shelf and no true minimum.", "top_above_the_reactants_eV": {"rev-vdW-DF2": 0.75, "r²SCAN+rVV10": 0.71, "optB88-vdW": 0.75, "RPBE": 0.68, "range": "0.07 eV, 10% of their mean size (0.04 eV without RPBE)"}, "top_above_the_free_molecule_eV": {"rev-vdW-DF2": -1.29, "r²SCAN+rVV10": -1.6, "optB88-vdW": -1.11, "RPBE": -0.54, "range": "1.06 eV, 93% of their mean size (0.49 eV without RPBE)", "signs": "agree"}, "reaction_energy_eV": {"rev-vdW-DF2": -0.1, "r²SCAN+rVV10": -0.2, "optB88-vdW": -0.11, "RPBE": -0.16, "range": "0.10 eV, 70% of their mean size (0.10 eV without RPBE)", "signs": "agree"}, "rates": {"about": "By transition-state theory, at kT/h over the highest in free energy of the top and the two sides, with no tunnelling, diffusion or count of equivalent paths. Where two fragments meet, a constant is per site, and is to be multiplied by both coverages. The adsorbate's atoms vibrate harmonically on a rigid slab, with imaginary modes and those under 50 cm⁻¹ raised to that, which understates the entropy of what is loosely bound.", "°C": [200, 300, 400], "forward": {"rev-vdW-DF2_zero_point_change_to_the_top_eV": -0.15, "rev-vdW-DF2_prefactor_over_the_top_at_300_°C_per_s": "2.4e+13", "log10_rate_constant_per_s": {"rev-vdW-DF2": [6.8, 8.0, 8.9], "r²SCAN+rVV10": [7.3, 8.5, 9.3], "optB88-vdW": [6.8, 8.1, 8.9], "RPBE": [7.7, 8.7, 9.5], "range": [0.9, 0.7, 0.6], "range_without_RPBE": [0.5, 0.5, 0.4]}}, "backward": {"rev-vdW-DF2_zero_point_change_to_the_top_eV": -0.03, "rev-vdW-DF2_prefactor_over_the_top_at_300_°C_per_s": "1.3e+13", "log10_rate_constant_per_s": {"rev-vdW-DF2": [4.3, 5.9, 7.0], "r²SCAN+rVV10": [3.7, 5.4, 6.6], "optB88-vdW": [4.2, 5.8, 6.9], "RPBE": [4.4, 6.0, 7.1], "range": [0.7, 0.6, 0.5], "range_without_RPBE": [0.6, 0.5, 0.4]}}, "from_the_gas": {"about": "Of an ideal gas that is trapped at every collision, and then either leaves or takes this step, on 15 sites a nm².", "collisions_per_site_and_s_at_10_Pa": [16000.0, 14000.0, 13000.0], "log10_chance_per_collision": {"rev-vdW-DF2": [0.0, 0.0, 0.0], "r²SCAN+rVV10": [0.0, 0.0, 0.0], "optB88-vdW": [0.0, 0.0, 0.0], "RPBE": [0.0, 0.0, 0.0], "range": [0.0, 0.0, 0.0], "range_without_RPBE": [0.0, 0.0, 0.0]}}}, "in_rev-vdW-DF2": {"apart": {"HCN*": "C to 3 Ru; N to 3 Ru", "CN*": "C to 3 Ru; N to 2 Ru", "H*": "H to 3 Ru"}, "along_the_path": {"before": {"eV_against_the_top_on_the_structures_mesh": -0.57, "parting_C1–H2_Å": 1.1, "bonded": "C to 3 Ru; N to 3 Ru"}, "top": {"eV_against_the_top_on_the_structures_mesh": 0.0, "parting_C1–H2_Å": 1.47, "bonded": "C to 3 Ru; H to 1 Ru; N to 2 Ru"}, "after": {"eV_against_the_top_on_the_structures_mesh": -0.81, "parting_C1–H2_Å": 3.03, "bonded": "C to 3 Ru; H to 3 Ru; N to 2 Ru"}}, "at_the_top": {"bonds_to_the_slab_Å": {"C1–Ru(s)": [1.92, 2.17, 2.18], "H2–Ru(s)": [1.73], "N3–Ru(s)": [2.31, 2.33]}, "own_bonds_Å": {"C1–N3": 1.26}, "bader_charge_e": -0.71, "bader_charges_e": {"C1": 0.31, "H2": 0.01, "N3": -1.04}, "work_function_eV": {"clean": 5.3, "with_it": 5.36}, "d_band_centre_of_the_bonded_atoms_when_clean_eV": -1.46, "largest_move_of_a_slab_atom_Å": 0.14, "wavenumbers_cm-1": "791i 154 214 308 338 359 546 1560 1710", "structure_Å": "C1 0.00 0.00 1.35; H2 -0.01 1.39 1.83; N3 -0.02 -1.13 1.90; Ru(s) -1.41 -1.03 0.05; Ru(s) 1.40 -1.02 0.05; Ru(s) 0.00 1.46 0.11"}}, "notes": ["No barrier was sought between the gas and its adsorbed state."], "run_times": ["a search for a fragment's poses with the learned potential PET-MAD (67 atoms): 75 s on 16 vCPUs (AMD EPYC).", "a search for a step's saddles with the learned potential PET-MAD (67 atoms): 449 s on 16 vCPUs (AMD EPYC).", "rev-vdW-DF2 search for a saddle and its ends in our DFT code, with the learned potential PET-MAD choosing the steps (67 atoms): 519 s on 16 vCPUs (AMD EPYC).", "rev-vdW-DF2 relaxation of a slab in our DFT code (64 atoms): 29 s on 16 vCPUs (AMD EPYC).", "rev-vdW-DF2 single point on a slab in our DFT code, with a search for lower electronic states, 3 runs (64 to 67 atoms): 16 to 310 s each on 16 vCPUs (AMD EPYC).", "r²SCAN+rVV10 single point on a slab in our DFT code, with a search for lower electronic states, 2 runs (64 to 67 atoms): 117 to 130 s each on 16 vCPUs (AMD EPYC).", "optB88-vdW single point on a slab in our DFT code, with a search for lower electronic states, 2 runs (64 to 67 atoms): 32 to 113 s each on 16 vCPUs (AMD EPYC, Intel Xeon).", "RPBE single point on a slab in our DFT code, with a search for lower electronic states, 2 runs (64 to 67 atoms): 24 to 32 s each on 16 vCPUs (AMD EPYC).", "searches for saddles and their ends with a learned potential, and not DFT (67 atoms): 11 s on one shared H100.", "rev-vdW-DF2 force constants of an adsorbate by finite differences in our DFT code (67 atoms): 172 s on 16 vCPUs (AMD EPYC)."]}